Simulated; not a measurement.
{"formula": "RbH2PO3", "space_group": "P2_1/c", "property": "point defect", "of": {"defect": "Ca on Rb's site", "site": ["Rb", "4e", 0.0531, 0.0192, 0.2305]}, "method": {"name": "HSE06 supercell at one k-point, with the atoms held where r²SCAN left them after a search in PBEsol, and corrected for its size", "program": "VASP 6.6.1, with our DFT code for the band gap and the permittivities, and pydefect 0.10.1 for the correction"}, "notes": ["This Ca has its usual valence at a charge of +1, so at −1 the last electrons may be trapped on the host's atoms beside it. Only the nearest neighbours are listed, so longer bonds may be left out.", "The remaining notes are on the crystal's structure and ground state.", "The gap in r²SCAN is typically 20 to 30% too narrow, by our tests."], "caution": "Some of these results are doubtful; see the notes after them.", "values": {"host_band_gap_eV": 8.1, "stable_charges": [1, -1], "transition_levels": [{"charges": "+1/-1", "above_valence_band_eV": 6.03, "below_conduction_band_eV": 2.07}]}, "structure": {"cell": {"a": 7.547, "b": 8.695, "c": 12.535, "beta": 102.59}, "sites": [["Rb", "4e", 0.0531, 0.0192, 0.2305], ["Rb", "4e", 0.3992, 0.2408, 0.4875], ["H", "4e", 0.1945, 0.5906, 0.0187], ["H", "4e", 0.2676, 0.5916, 0.5487], ["H", "4e", 0.2357, 0.1505, 0.6931], ["H", "4e", 0.3704, 0.6384, 0.2444], ["P", "4e", 0.0719, 0.715, 0.0027], ["P", "4e", 0.4738, 0.5022, 0.2529], ["O", "4e", -0.0008, 0.7368, 0.1036], ["O", "4e", 0.062, 0.1891, 0.604], ["O", "4e", 0.1943, 0.6436, 0.4815], ["O", "4e", 0.3297, 0.1291, 0.7612], ["O", "4e", 0.395, 0.0052, 0.1374], ["O", "4e", 0.4497, 0.5149, 0.847]], "relaxed_in": "r²SCAN", "starting_structure": "a measured one from the Crystallography Open Database"}, "ground_state": {"method": "r²SCAN", "program": "our DFT code", "energy_above_hull_meV_per_atom": 4, "magnetic_order": "none"}, "notes_on_the_results": {"notes": ["Charges from +1 to −1 were calculated, in a supercell of 112 atoms whose images lie 11.5 Å apart. There, at one mean-value k-point, away from Γ, VASP relaxed 13 defect structures with PBEsol, and then, with r²SCAN, the best at each charge that the defect held. A relaxation stops, often at its first step in the second functional, once it is predicted to gain under 4 meV more in the first or 8 meV in the second, and that gain is counted. One that runs out of steps may have up to 50 meV left. The size correction (after Kumagai and Oba) uses a static permittivity of 4.7 to 5.6 by axis. Of two sites it is on the one that is lowest at a charge of +1, by 0.11 eV in PBEsol. Its other charges were started only there, and on another site its levels may differ.", "VASP then ran HSE06 on three of the defect's structures and on the perfect cell, with the atoms held. Those are the states that were stable in r²SCAN or might become so, and the hybrid hasn't tested any other charge. The valence-band top is the perfect cell's highest level, moved by r²SCAN's step from its k-point to the true top, and the gap of 8.1 eV is HSE06's by our DFT code.", "As the Fermi level rises through the gap, the defect's charge goes from +1 to −1. (+1/−1) lies 6.03 eV above the valence-band top and 2.07 eV below the conduction-band bottom. It takes more than one electron at once (negative U), and there the charge 0 lies 0.49 eV higher.", "Counting from the valence-band top, the study from r²SCAN's energies, in the same gap, has (+1/−1) at 5.97 eV.", "At a charge of +1, it has 7 O at 2.35 to 3.13 Å, 3 H at 2.60 to 3.56 Å and 1 P at 3.44 Å, where Rb had 8 O at 2.90 to 3.19 Å, 4 H at 2.96 to 3.44 Å and 1 P at 3.53 Å (of which 1 H is now 3.50 Å away and 1 O is now 3.53 Å away), and 3 O atoms have moved 0.6 to 0.8 Å towards the defect's site. At a charge of −1, it has 3 H at 2.11 to 3.32 Å and 5 O at 2.38 to 2.56 Å, where Rb had 8 O at 2.90 to 3.19 Å, 4 H at 2.96 to 3.44 Å and 1 P at 3.53 Å (of which 1 H is now 3.66 Å away, 1 P is now 4.46 Å away and 3 O are now 3.51 to 4.02 Å away), and lies 1.0 Å off the site, and one H atom has moved 1.9 Å off its site.", "HSE06 often makes so wide a gap too narrow, by a few tenths of an eV or, in the widest, by over 2 eV, so levels may lie further from one edge or both than is given, and one just inside the true gap may be missed."], "on_the_method": {"known_error": "Twenty donors' levels were 0.13 eV from measured ones on average, but the eight deeper than 0.1 eV were 0.3 off and the worst 1.2."}}, "run_times": {"this_property": ["Our DFT code, r²SCAN single point (56 atoms, 12 k-points): 10 s on 16 vCPUs (AMD EPYC).", "Our DFT code, HSE06 single point with band energies (56 atoms, 12 k-points, bands at 2 k-points): 3.8 min on 32 vCPUs (AMD EPYC).", "Our DFT code, r²SCAN single point with band energies (56 atoms, 24 k-points, bands at 4 k-points): 12 s on 16 vCPUs (AMD EPYC).", "Our DFT code, r²SCAN DFPT Γ-point phonons, permittivity and Born charges with their ground state (56 atoms, 12 k-points, further k-points of its own for the field's response): 2.8 min on 16 vCPUs (AMD EPYC).", "pydefect, finite-size charge corrections, 14 runs: 2 to 3 s each on 4 vCPUs (AMD EPYC), summing to 34 s.", "Its runs, timed or not, include those on the perfect crystal, and the semilocal search for the defect's structures."]}}